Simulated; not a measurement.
{"formula": "C12H12FNO3", "space_group": "P-1", "property": "effective masses", "method": {"name": "r²SCAN+rVV10 without spin–orbit coupling or phonons, as the bare bands' conductivity masses, averaged over each edge's carriers at 300 K", "program": "The DFT code and BoltzTraP2 26.3.1", "known_error": "We have no test on crystals of molecules or on bands as narrow as its electrons', whose masses depend strongly on the functional, and whose real carriers often hop as small polarons."}, "notes": ["A carrier's mass is the harmonic mean over directions.", "The distance to the next band is the least at one k-point, among the states within 0.1 eV of the edge.", "Values are capped at 50 mₑ. A heavier mass is only rough, and the interpolation's noise can make it far too light.", "Coordinates of k are in the reciprocal axes of the conventional cell.", "The remaining notes are on the crystal's structure and ground state.", "In a crystal of molecules, the gap in r²SCAN+rVV10 was typically 35 to 45% narrower than by G₀W₀ in our tests."], "values": {"electron_mass_mₑ": 4.8, "electron_masses_by_direction_mₑ": {"at 12° from a": 2.4, "at 10° from b": 5.4, "at 3° from the normal to the ab plane": 44}, "electron_density_of_states_mass_mₑ": 4.7, "effective_density_of_conduction_states_at_300_K_per_cm3": 2.6e+20, "conduction_bottom_at": "zone-boundary point k = (0, 0, 0.5)", "distance_to_the_next_conduction_band_eV": 0.29, "hole_mass_mₑ": 3.0, "hole_masses_by_direction_mₑ": {"at 7° from [111]": 1.1, "at 23° from b": 14, "at 14° from [10−1]": "over 50"}, "hole_density_of_states_mass_mₑ": 7.8, "effective_density_of_valence_states_at_300_K_per_cm3": 5.5e+20, "valence_top_at": "zone-boundary point k = (0.5, 0, 0)", "distance_to_the_next_valence_band_eV": 0.17}, "structure": {"cell": {"a": 7.55, "b": 7.578, "c": 9.696, "alpha": 98.79, "beta": 107.46, "gamma": 92.06}, "sites": [["C", "2i", 0.0042, 0.0204, 0.2916], ["C", "2i", 0.0306, 0.7859, 0.0479], ["C", "2i", 0.126, 0.596, 0.3857], ["C", "2i", 0.1409, 0.1962, 0.928], ["C", "2i", 0.1533, 0.0788, 0.8066], ["C", "2i", 0.1775, 0.0042, 0.2689], ["C", "2i", 0.1855, 0.8869, 0.1455], ["C", "2i", 0.3023, 0.7118, 0.4688], ["C", "2i", 0.3335, 0.5933, 0.8211], ["C", "2i", 0.3626, 0.2101, 0.4859], ["C", "2i", 0.4714, 0.6921, 0.4279], ["C", "2i", 0.475, 0.5636, 0.2997], ["H", "2i", -0.0116, 0.1097, 0.3847], ["H", "2i", 0.0249, 0.6207, 0.4446], ["H", "2i", 0.0437, 0.6946, 0.9548], ["H", "2i", 0.07, 0.6255, 0.275], ["H", "2i", 0.1512, 0.4545, 0.3723], ["H", "2i", 0.19, 0.6272, 0.7871], ["H", "2i", 0.2626, 0.2745, 1.0054], ["H", "2i", 0.2862, 0.0631, 0.7873], ["H", "2i", 0.24, 0.2256, 0.521], ["H", "2i", 0.3631, 0.5368, 0.9217], ["H", "2i", 0.427, 0.7128, 0.8378], ["H", "2i", 0.4649, 0.085, 0.3364], ["O", "2i", 0.3021, 0.8253, 0.5763], ["O", "2i", 0.339, 0.4843, 0.2047], ["O", "2i", 0.3494, 0.4632, 0.7022], ["N", "2i", 0.3428, 0.0987, 0.3617], ["F", "2i", 0.3534, 0.8741, 0.1231]], "relaxed_in": "r²SCAN+rVV10", "starting_structure": "a measured one from the Crystallography Open Database"}, "ground_state": {"method": "r²SCAN+rVV10", "program": "dft", "energy_above_hull_meV_per_atom": 242, "magnetic_order": "none"}, "notes_on_the_results": {"notes": ["The valence band comes within 0.02 eV of its top at the zone-boundary point k = (0, 0, 0.5) too.", "Holes, whose edge lies at the zone-boundary point k = (0.5, 0, 0): 1.06 mₑ at 7° from [111], 14.4 at 23° from b and 260 at 14° from [10−1], with a harmonic mean of 2.95. Their band comes within 0.02 eV of that edge at the zone-boundary point k = (0, 0, 0.5), where the gap counts as direct. Their density-of-states mass, with all bands and valleys, is 7.84 mₑ. At the edge's own wavevector, the next band lies 0.44 eV lower. Among the states within 0.1 eV of the edge, that vertical distance falls to about 0.17 eV.", "The remaining notes are on the crystal's structure and ground state.", "Its volume ends 6% smaller than in the measured structure from which it began. The calculation leaves out thermal and zero-point expansion."]}, "run_times": {"this_property": ["r²SCAN+rVV10 single point with band energies, 5 runs (58 atoms, 18 k-points): from 22 s (bands at 61 k-points) to 54 s (bands at 268 k-points) on 16 vCPUs, summing to 3.0 min.", "BoltzTraP2, band interpolation and Boltzmann transport (58 atoms, 4 bands, 593 irreducible k-points): 7 s on 4 vCPUs (AMD EPYC).", "Together these used 48 vCPU-minutes."]}}